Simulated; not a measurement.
{"formula": "Nb4V2Ge3C3", "space_group": "C2/c", "property": "orbital make-up of the electronic states", "method": {"name": "r²SCAN, with Löwdin's projections of the states", "program": "our DFT code", "known_error": "In our tests on 61 crystals, our DFT code and VASP agreed within 0.05 eV on a centre and 1 point on a share nine times in ten, but another choice of orbitals often changes a share by 10 to 60% of itself, and typically moves a centre by 0.1 eV, or by 0.3 for an early metal's d and 0.7 for a metal's p."}, "notes": ["Our DFT code projects the states on free atoms' orbitals, made orthogonal by Löwdin's method, and our own script averages over energy, so counts and shares are approximate.", "A shell's centre is the mean energy of the middle 80% of its filled states, over all its element's atoms, and its marks are the means around their 10% and 90% points. Its count includes its share of the bonds, so a formally empty shell has one too.", "Energies are from the Fermi level, and states are counted down to −17 eV. A shell may have gaps between its marks, so its centre is a mean and needn't be a level. Weight in a distant band can pull a mark far out, and the centre too.", "Densities of states are of both spins, and are converged to about 5%, except beside narrow peaks and in dips. Those at the Fermi level are averaged over about 0.1 eV, so beside a steep edge they take in its tail.", "The rest of the states lies in shells that aren't named, such as most elements' outer s, or in no orbital, as between the atoms. Most metals' empty p shells aren't projected on, so their neighbours' counts and shares take in part of that weight."], "structure": {"cell": {"a": 9.508, "b": 5.493, "c": 12.782, "beta": 104.3}, "sites": [["Nb", "8f", 0.1151, 0.0824, 0.0957], ["Nb", "8f", 0.2176, 0.0839, 0.4042], ["V", "8f", 0.0566, 0.4162, 0.9179], ["Ge", "4e", 0, 0.8821, 0.25], ["Ge", "8f", 0.1498, 0.4334, 0.2501], ["C", "4c", 0.25, 0.25, 0], ["C", "8f", 0.0811, 0.2566, 0.4999]], "relaxed_in": "r²SCAN", "starting_structure": "a calculated one from the Open Quantum Materials Database"}, "values": {"filled_shells": {"Nb 4d": {"electrons_per_atom": 4.2, "centre_eV": -3.48, "lower_mark_eV": null, "upper_mark_eV": -0.7}, "V 3d": {"electrons_per_atom": 3.9, "centre_eV": -2.61, "lower_mark_eV": -6.4, "upper_mark_eV": -0.4}, "Ge 4s": {"electrons_per_atom": 1.4, "centre_eV": -9.09, "lower_mark_eV": -11.2, "upper_mark_eV": -5.1}, "Ge 4p": {"electrons_per_atom": 2.8, "centre_eV": -3.5, "lower_mark_eV": -7.4, "upper_mark_eV": -1.3}, "C 2p": {"electrons_per_atom": 3.2, "centre_eV": -4.66, "lower_mark_eV": -6.0, "upper_mark_eV": -3.2}}, "states_at_the_fermi_level_per_eV_per_atom": 0.44, "mean_states_per_eV_per_atom_in_ranges_from_the_fermi_level": {"−1.5 to 0 eV": 0.42, "−0.3 to 0 eV": 0.41, "0 to 0.3 eV": 0.52, "0 to 1.5 eV": 0.56}, "shares_at_the_fermi_level_percent": {"V 3d": 40, "Nb 4d": 39, "Ge 4p": 12, "C 2p": 4, "Ge 4s": 2, "the rest": 2}, "states_at_the_fermi_level_per_eV_per_atom_of_its_element": {"Nb 4d": 0.52, "V 3d": 1.07, "Ge 4s": 0.032, "Ge 4p": 0.21, "C 2p": 0.077}}, "ground_state": {"method": "r²SCAN", "program": "our DFT code", "energy_above_hull_meV_per_atom": 20, "magnetic_order": "none"}, "notes_on_the_results": {"notes": ["Part of Nb 4d lies far down, among the s bands, which pull its lower mark down to −8.5 eV, so that isn't given as a value.", "Within 1.5 eV of the Fermi level the density of states, per eV and atom and averaged over about 0.1 eV, is highest (0.77) at the upper end of that range. Within 1.5 eV of the Fermi level it is lowest (0.25) at −1.25 eV."]}, "run_times": {"this_property": ["Our DFT code, r²SCAN single point with density of states (24 atoms, 192 k-points, 1,176-point k-mesh for the density of states): 2.5 min on 16 vCPUs (Intel Xeon)."]}}